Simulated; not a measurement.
{"formula": "Ag8GeS6", "space_group": "Pna2_1", "property": "point defect", "of": {"defect": "interstitial H"}, "method": {"name": "HSE06 supercell at one k-point, with the atoms held where r²SCAN left them after a search in PBEsol, and corrected for its size", "program": "VASP 6.6.1, with our DFT code for the band gap and the permittivities, and pydefect 0.10.1 for the correction", "known_error": "Hydrogen's levels were 0.09 eV from measured ones on average in eight semiconductors."}, "notes": ["Only its likeliest places were calculated, so a lower one may have been missed. Only the nearest neighbours are listed, so longer bonds may be left out.", "A shallow level's depth isn't the hybrid's own, since the model takes its mass and permittivity from the study in r²SCAN.", "The remaining notes are on the crystal's structure and ground state.", "r²SCAN puts Cu's and Ag's filled d levels too high, so such a compound's gap is typically 0.6 to 1.1 eV too narrow, and can close."], "caution": "Some of these results are doubtful; see the notes after them.", "structure": {"cell": {"a": 15.187, "b": 7.489, "c": 10.618}, "sites": [["Ag", "4a", 0.0137, 0.0175, 0], ["Ag", "4a", 0.059, 0.2337, 0.2236], ["Ag", "4a", 0.0683, 0.5725, 0.9048], ["Ag", "4a", 0.0911, 0.6064, 0.5825], ["Ag", "4a", 0.1324, 0.2698, 0.7582], ["Ag", "4a", 0.2234, 0.0057, 0.9714], ["Ag", "4a", 0.2305, 0.8765, 0.5755], ["Ag", "4a", 0.2407, 0.6353, 0.7945], ["Ge", "4a", 0.1234, 0.7317, 0.2372], ["S", "4a", 0.004, 0.7274, 0.1164], ["S", "4a", 0.1139, 0.8259, 0.7549], ["S", "4a", 0.1204, 0.2709, -0.0056], ["S", "4a", 0.1217, 0.4942, 0.3631], ["S", "4a", 0.1276, 0.9727, 0.3612], ["S", "4a", 0.2402, 0.7286, 0.1125]], "relaxed_in": "r²SCAN", "starting_structure": "a measured one from the Crystallography Open Database"}, "values": {"host_band_gap_eV": 1.53, "stable_charges": [1, 0], "transition_levels": [{"charges": "+1/0", "above_valence_band_eV": 1.52, "below_conduction_band_eV": 0.01, "kind": "shallow donor"}]}, "ground_state": {"method": "r²SCAN", "program": "our DFT code", "energy_above_hull_meV_per_atom": 0, "magnetic_order": "none"}, "notes_on_the_results": {"notes": ["Charges from +1 to −1 were calculated, in a supercell of 120 atoms whose images lie 13.0 Å apart. There, at one mean-value k-point, away from Γ, VASP relaxed twelve defect structures with PBEsol, and then, with r²SCAN, the best at each charge that the defect held. A relaxation stops, often at its first step in the second functional, once it is predicted to gain under 4 meV more in the first or 8 meV in the second, and that gain is counted. One that runs out of steps may have up to 50 meV left. The size correction (after Kumagai and Oba) uses a static permittivity taken as 13.6 to 17.6 by axis. In our DFT code's perturbation theory with r²SCAN a polar vibration is too near zero in frequency to fix the permittivity, and that vibration is taken as real and very soft.", "VASP then ran HSE06 on three of the defect's structures and on the perfect cell, with the atoms held. Those are the states that were stable in r²SCAN or might become so, and the hybrid hasn't tested any other charge. The valence-band top is the perfect cell's highest level, moved by r²SCAN's step from its k-point to the true top, and the gap of 1.5 eV is HSE06's by our DFT code.", "As the Fermi level rises through the gap, the defect's charge goes from +1 to 0. (+1/0) is shallow: no deeper state of its electron was found, and a hydrogen-like model with a calculated band mass of 0.22 free-electron masses binds it by roughly 0.012 eV. No negative state was found to be stable in the gap (though the crossing (+1/−1) lies only 0.12 eV inside the conduction band).", "Counting from the valence-band top, the study from r²SCAN's energies, in the same gap, has (+1/0) shallow, about 0.012 eV from the conduction-band bottom by a hydrogen-like model.", "At a charge of +1, it has 1 S at 1.36 Å, and 4 Ag atoms have moved 0.7 to 0.9 Å off their sites.", "In HSE06 some of the charge is in a band at a charge of 0, so that state is left out.", "These further numbers aren't settled. A state at a charge of 0 isn't counted, since some of the charge is in a band. If it is counted, then by HSE06's own states, at +1, 0 and −1, (+1/0) lies 0.79 eV inside the conduction band. The energy of so spread an electron depends on the cell. At its one k-point, the perfect crystal's lowest empty level lies 0.67 eV above the conduction-band bottom, and the electron gains up to 0.05 eV by exchange with itself."]}, "run_times": {"this_property": ["Our DFT code, r²SCAN single point (60 atoms, 12 k-points): 22 s on 16 vCPUs (AMD EPYC).", "Our DFT code, HSE06 single point (60 atoms, 4 k-points): 5.1 min on 32 vCPUs (AMD EPYC).", "Our DFT code, r²SCAN single point with band energies (60 atoms, 16 k-points, bands at 4 k-points): 32 s on 16 vCPUs (AMD EPYC).", "Our DFT code, r²SCAN DFPT Γ-point phonons, permittivity and Born charges with their ground state (60 atoms, 24 k-points, 90-point k-mesh for the density and further k-points of its own for the field's response): 20 min on 32 vCPUs (AMD EPYC).", "pydefect, finite-size charge corrections, 14 runs: 2 to 3 s each on 4 vCPUs, summing to 29 s.", "Its runs, timed or not, include those on the perfect crystal, and the semilocal search for the defect's structures."]}}